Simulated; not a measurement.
{"formula": "BeH2", "space_group": "Ibam", "property": "the elastic constants, and the bulk, shear and Young's moduli, in a hybrid", "method": {"name": "small strains in a hybrid, starting from the crystal as relaxed in r²SCANh", "program": "dft", "run_in": "r²SCANh", "as_run": ["The DFT code strained the relaxed crystal in r²SCANh. Its stresses are corrected for a coarse k-mesh by runs of r²SCAN."], "by_quantity": ["bulk modulus: r²SCANh, Hill's mean"], "in_general": "The crystal is strained slightly along each independent direction, in the hybrid that relaxed it and its own magnetic order. Each cell's atoms are relaxed on a coarse k-mesh, and r²SCAN's change of stress on a fine one corrects for that, except in a magnetic or correlated insulator, or where a strain nearly closes r²SCAN's gap. The moduli are Hill's means at 0 K. The DFT code relaxes the crystal and each strained cell's atoms, and gives the stresses. Our own scripts combine them and fit the constants."}, "notes": ["The DFT code strained the relaxed crystal in r²SCANh. Its stresses are corrected for a coarse k-mesh by runs of r²SCAN."], "values": {"bulk_modulus_in_GPa": 27, "shear_modulus_in_GPa": 27, "Young's_modulus_in_GPa": 60}, "structure": {"cell": {"a": 4.101, "b": 8.947, "c": 7.632}, "sites": [["Be", "4a", 0, 0, 0.25], ["Be", "8j", 0.1224, 0.1681, 0], ["H", "8j", 0.2228, 0.8109, 0], ["H", "16k", 0.2251, 0.0883, 0.1518]], "relaxed_in": "r²SCANh", "starting_structure": "a measured one from the Crystallography Open Database"}, "notes_on_the_results": {"notes": ["Elastic constants in GPa (atoms relaxed under strains of about 1%, x along a and y in the plane of a and b): C₁₁ = 50.3, C₁₂ = 2.0, C₁₃ = 2.9, C₂₂ = 74.2, C₂₃ = 13.5, C₃₃ = 95.5, C₄₄ = 33.6, C₅₅ = 14.6, C₆₆ = 25.2.", "A polycrystal, by Hill's mean: bulk modulus 27.2 GPa, shear modulus 26.5 GPa, Young's modulus 60.0 GPa, Poisson's ratio 0.13.", "Held at the hybrid's lattice and not its own, and with its atoms relaxed, r²SCAN gives a bulk modulus of 27.2 GPa and a shear modulus of 26.4 GPa."]}, "run_times": {"this_calculation": ["r²SCAN relaxation in a fixed cell for the elastic constants, 7 runs (18 atoms, 144 k-points): from 4 s (3 steps) to 12 s (6 steps) on 16 vCPUs, summing to 48 s.", "r²SCANh relaxation in a fixed cell for the elastic constants, 6 runs (18 atoms, 24 k-points, 3 steps): 26 to 40 s each on 16 vCPUs, summing to 3.1 min.", "r²SCAN single point for the elastic constants, 12 runs (18 atoms): from 2 s (24 k-points) to 5 s (144 k-points) on 4 vCPUs, summing to 43 s.", "Together these used 65 vCPU-minutes."]}}